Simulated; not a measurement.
{"step": "BH2N(C(CH3)(NCH3))(CH3)* → BHN(C(CH3)(NCH3))(CH3)* + H*", "face": "Rh(111)", "about": "Part of a network of reactions for the thermal atomic layer deposition of Rh on itself. The slab was cut from the crystal at rev-vdW-DF2's lattice (a = 3.811 Å), and is 6.6 Å thick, with its lowest 50% of atoms held. In rev-vdW-DF2's tests of this slab with Cl, CO and an adatom, a finer k-mesh than the energies' moved an energy of adsorption by up to 0.01 eV (0.6%), a wider cell (where the site was the same) by 0.04 eV (2.1%), and more held layers by 0.06 eV (3.0%), where the percentages are of those energies' mean size. The clean slab has no moment in rev-vdW-DF2, but r²SCAN+rVV10 has a magnetic state that is 3 meV an atom lower, which isn't used.", "method": "Plane-wave PAW DFT in our DFT code. rev-vdW-DF2 made the structures and vibrations, from starts that learned potentials proposed, and r²SCAN+rVV10, optB88-vdW and RPBE are single points on those structures. optB88-vdW is close kin to rev-vdW-DF2, so their agreement shows little, and RPBE has no dispersion, so it binds large fragments too weakly. A star marks what is adsorbed. Each fragment is alone in its cell on a clean face, where a film that grows is crowded and rough. Energies are electronic, with no zero-point energy unless they say so. The slab is Rh64, with its lowest 32 atoms held, in a cell of 1.01 nm² by 25 Å, with a dipole correction. Its k-mesh is 2×2 shifted for structures and 3×3 shifted for energies, which are extrapolated from a Gaussian smearing of 0.2 eV. Each energy had a search for lower electronic states. rev-vdW-DF2's also tested for a magnet, and the other methods have spin only where it found one. Wavenumbers are with the slab held still, so by the reduced mass the stretch of a bond to one of its atoms is too low, by up to about half where that atom is much the lighter. Reactants and products are each at their lowest found, and apart, from runs that aren't among those timed here. Free molecules and solids were relaxed in rev-vdW-DF2 too, in cells and meshes of their own, and each method has one cutoff for them and the slab. Atoms count as bonded within 1.22 times the sum of their covalent radii plus 0.1 Å, and hollows of different stacking aren't told apart.", "search": "The learned potential PET-MAD began 18 scans and 40 guesses with the bonds half made, and refined the lowest, which it also tried at 24 other places. Another learned potential climbed from 32 copies of the lowest tops. DFT tried 3 of the lowest paths, and a lower one may exist. Moves between sites and conformers are taken to be faster than the step. One calculator jumped between all these structures, which is the likely cause of any warning on its trajectory's energy.", "known_errors": ["Against 15 barriers of small molecules on Ru, Rh, Ir and NiAl, derived from measurements (three are those of functionals that match molecular beams, one of them RPBE), the mean absolute error was 0.41 eV (46% of the mean size) in rev-vdW-DF2, 0.50 (55%) in r²SCAN+rVV10, 0.35 (39%) in optB88-vdW and 0.16 (18%) in RPBE. On average rev-vdW-DF2 put the 7 from the gas 0.56 eV (77%) too low, the 5 splittings on the surface 0.29 eV (31%) too low and the 3 recombinations 0.28 eV (22%) too high. In rev-vdW-DF2, 29 differences between them of over 0.2 eV (0.87 on average) were 58% off, and 86% had the right sign. So rev-vdW-DF2 missed our pass mark (0.2 eV and 25%, with differences under 50% off and 85% right in sign). RPBE met it. Trends between faces are barely tested. No measured case had a halogen, a precursor or a large ligand, or was on Mo or a silicide.", "A random 162 steps were searched again on PET-MAD alone, about three times as hard and from another seed. In rev-vdW-DF2 its top was over 0.1 eV lower (about 14% of a typical barrier) in 24, and that much higher in 11. Only 10 of the lower ones were converged saddles that lead to the products, and those were at most 0.5 eV lower.", "As a test of the program alone, VASP made r²SCAN+rVV10 single points on the same structures for 1099 steps of smaller fragments without spin. Its barriers differed from our DFT code's by a mean 0.004 eV (0.6% of their mean size), and by at most 0.03."], "outcome": "The top is a saddle that was converged on DFT's forces, with a negative curvature along its mode. DFT relaxations from its two sides gave the structures before and after it. Those could stop at 0.05 eV/Å, so either may be a shelf and no true minimum.", "top_above_the_reactants_eV": {"rev-vdW-DF2": 0.03, "r²SCAN+rVV10": 0.04, "optB88-vdW": 0.03, "RPBE": -0.09, "range": "0.13 eV, of values near zero (0.01 eV without RPBE)"}, "top_above_the_free_molecule_eV": {"rev-vdW-DF2": -2.78, "r²SCAN+rVV10": -3.37, "optB88-vdW": -2.67, "RPBE": -1.04, "range": "2.33 eV, 95% of their mean size (0.70 eV without RPBE)", "signs": "agree"}, "reaction_energy_eV": {"rev-vdW-DF2": -0.22, "r²SCAN+rVV10": -0.24, "optB88-vdW": -0.13, "RPBE": 0.08, "range": "0.32 eV, 191% of their mean size (0.11 eV without RPBE)", "signs": "differ, but only by RPBE's"}, "rates": {"about": "By transition-state theory, at kT/h over the highest in free energy of the top and the two sides, with no tunnelling, diffusion or count of equivalent paths. Where two fragments meet, a constant is per site, and is to be multiplied by both coverages. The adsorbate's atoms vibrate harmonically on a rigid slab, with imaginary modes and those under 50 cm⁻¹ raised to that, which understates the entropy of what is loosely bound.", "°C": [200, 300, 400], "forward": {"rev-vdW-DF2_zero_point_change_to_the_top_eV": -0.07, "rev-vdW-DF2_prefactor_over_the_top_at_300_°C_per_s": "1.6e+13", "log10_rate_constant_per_s": {"rev-vdW-DF2": [13.0, 13.1, 13.1], "r²SCAN+rVV10": [13.0, 13.1, 13.1], "optB88-vdW": [13.0, 13.1, 13.1], "RPBE": [12.1, 12.2, 12.3], "range": [0.9, 0.9, 0.8], "range_without_RPBE": [0.0, 0.0, 0.0]}}, "backward": {"rev-vdW-DF2_zero_point_change_to_the_top_eV": 0.02, "rev-vdW-DF2_prefactor_over_the_top_at_300_°C_per_s": "1.4e+14", "log10_rate_constant_per_s": {"rev-vdW-DF2": [10.6, 11.3, 11.8], "r²SCAN+rVV10": [10.5, 11.2, 11.7], "optB88-vdW": [11.7, 12.1, 12.5], "RPBE": [13.0, 13.1, 13.1], "range": [2.5, 1.9, 1.4], "range_without_RPBE": [1.2, 0.9, 0.8]}}, "from_the_gas": {"about": "Of an ideal gas that is trapped at every collision, and then either leaves or takes this step, on 15 sites a nm².", "collisions_per_site_and_s_at_10_Pa": [8200.0, 7400.0, 6800.0], "log10_chance_per_collision": {"rev-vdW-DF2": [0.0, 0.0, 0.0], "r²SCAN+rVV10": [0.0, 0.0, 0.0], "optB88-vdW": [0.0, 0.0, 0.0], "RPBE": [0.0, 0.0, -0.2], "range": [0.0, 0.0, 0.2], "range_without_RPBE": [0.0, 0.0, 0.0]}}}, "in_rev-vdW-DF2": {"apart": {"BH2N(C(CH3)(NCH3))(CH3)*": "B to 3 Rh; H to 1 Rh (×2); N to 1 Rh (×2)", "BHN(C(CH3)(NCH3))(CH3)*": "B to 3 Rh; H to 1 Rh; N to 1 Rh; C to 1 Rh; N to 2 Rh", "H*": "H to 3 Rh"}, "along_the_path": {"before": {"eV_against_the_top_on_the_structures_mesh": -0.02, "parting_B1–H3_Å": 1.42, "bonded": "B to 3 Rh; H to 1 Rh (×2); N to 1 Rh (×2)"}, "top": {"eV_against_the_top_on_the_structures_mesh": 0.0, "parting_B1–H3_Å": 1.72, "bonded": "B to 3 Rh; H to 1 Rh (×2); N to 1 Rh"}, "after": {"eV_against_the_top_on_the_structures_mesh": -0.26, "parting_B1–H3_Å": 3.1, "bonded": "B to 3 Rh; H to 1 Rh; H to 3 Rh; N to 1 Rh"}}, "at_the_top": {"bonds_to_the_slab_Å": {"B1–Rh(s)": [2.06, 2.15, 2.15], "H2–Rh(s)": [1.68], "H3–Rh(s)": [1.6], "N14–Rh(s)": [2.09]}, "own_bonds_Å": {"B1–H2": 1.45, "B1–N4": 1.49, "N4–C5": 1.48, "N4–C9": 1.38, "C9–C10": 1.51, "C9–N14": 1.32, "N14–C15": 1.47}, "bader_charge_e": 0.14, "bader_charges_e": {"B1": 1.05, "N4": -1.37, "C5": 0.31, "C9": 1.0, "C10": 0.02, "N14": -1.05, "C15": 0.31}, "work_function_eV": {"clean": 5.43, "with_it": 3.7}, "d_band_centre_of_the_bonded_atoms_when_clean_eV": -1.77, "largest_move_of_a_slab_atom_Å": 0.17, "wavenumbers_cm-1": "245i 49 81 90 99 113 189 194 213 240 261 313 360 413 450 455 483 516 571 614 617 764 901 964 997 1013 1030 1072 1092 1096 1120 1192 1306 1355 1366 1399 1408 1415 1424 1442 1447 1462 1519 1731 1927 2872 2928 2938 2955 2984 3005 3010 3036 3095", "structure_Å": "B1 0.00 0.00 1.44; H2 -1.13 -0.85 1.75; H3 1.33 -1.07 1.68; N4 0.14 0.92 2.60; C5 -1.08 1.23 3.37; H6 -1.93 0.79 2.84; H7 -1.25 2.31 3.42; H8 -1.03 0.80 4.38; C9 1.34 1.46 3.02; C10 1.34 2.05 4.41; H11 2.27 2.56 4.64; H12 0.53 2.79 4.50; H13 1.16 1.28 5.18; N14 2.41 1.50 2.26; C15 3.70 1.81 2.89; H16 4.50 1.34 2.29; H17 3.77 1.39 3.91; H18 3.89 2.90 2.90; Rh(s) -0.14 1.59 0.00; Rh(s) 1.29 -0.87 0.09; Rh(s) -1.47 -0.82 0.11; Rh(s) 2.56 1.49 0.17"}}, "notes": ["No barrier was sought between the gas and its adsorbed state.", "In RPBE the top lies below the reactants or the products, so the barrier is only the rise to the higher of those."], "run_times": ["a search for a fragment's poses with the learned potential PET-MAD (82 atoms): 631 s on 16 vCPUs (Intel Xeon).", "a search for a step's saddles with the learned potential PET-MAD (82 atoms): 487 s on 16 vCPUs (AMD EPYC).", "rev-vdW-DF2 search for a saddle and its ends in our DFT code, with the learned potential PET-MAD choosing the steps (82 atoms): 698 s on 16 vCPUs (AMD EPYC).", "rev-vdW-DF2 relaxation of a slab in our DFT code (64 atoms): 27 s on 16 vCPUs (AMD EPYC).", "rev-vdW-DF2 single point on a slab in our DFT code, with a search for lower electronic states, 3 runs (64 to 82 atoms): 18 to 369 s each on 16 vCPUs (AMD EPYC).", "r²SCAN+rVV10 single point on a slab in our DFT code, with a search for lower electronic states, 2 runs (64 to 82 atoms): 101 to 185 s each on 16 vCPUs (AMD EPYC).", "optB88-vdW single point on a slab in our DFT code, with a search for lower electronic states, 2 runs (64 to 82 atoms): 40 to 159 s each on 16 vCPUs (AMD EPYC, Intel Xeon).", "RPBE single point on a slab in our DFT code, with a search for lower electronic states, 2 runs (64 to 82 atoms): 29 to 47 s each on 16 vCPUs (AMD EPYC).", "searches for saddles and their ends with a learned potential, and not DFT (82 atoms): 8 s on one shared H100.", "rev-vdW-DF2 force constants of an adsorbate by finite differences in our DFT code, 3 runs (82 atoms): 547 to 931 s each on 16 vCPUs (AMD EPYC, Intel Xeon)."]}